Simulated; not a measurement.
{"formula": "SrSeO4", "space_group": "P2_1/c", "property": "point defect", "of": {"defect": "interstitial Sr"}, "method": {"name": "r²SCAN supercell at one k-point, searched from several starting structures in PBEsol, corrected for its size, and set against HSE06's band edges", "program": "VASP 6.6.1, with our DFT code for the band edges and the permittivity, and pydefect 0.10.1 for the correction"}, "notes": ["Charges from +2 to −2 were calculated, in a supercell of 72 atoms whose images lie 10.1 Å apart. There, at one mean-value k-point, away from Γ, VASP relaxed eleven defect structures with PBEsol, and then, with r²SCAN, the best at each charge that the defect held. A relaxation stops, often at its first step in the second functional, once it is predicted to gain under 4 meV more in the first or 8 meV in the second, and that gain is counted. One that runs out of steps may have up to 50 meV left. The size correction (after Kumagai and Oba) uses a static permittivity of 7.4 to 9.6 by axis.", "Only its likeliest places were calculated, so a lower one may have been missed. Only the nearest neighbours are listed, so longer bonds may be left out. HSE06 often makes so wide a gap too narrow, by a few tenths of an eV or, in the widest, by over 2 eV, so levels may lie further from one edge or both than is given, and one just inside the true gap may be missed. The edges' error also passes into the formation energies of charged states, and of those with a shallow or localised carrier.", "The remaining notes are on the crystal's structure and ground state.", "The gap in r²SCAN is typically 20 to 30% too narrow, by our tests."], "caution": "Some of these results are doubtful; see the notes after them.", "structure": {"cell": {"a": 6.871, "b": 7.355, "c": 8.665, "beta": 127.03}, "sites": [["Sr", "4e", 0.1787, 0.1567, 0.2795], ["Se", "4e", 0.3085, 0.665, 0.1935], ["O", "4e", 0.1165, 0.6621, 0.6148], ["O", "4e", 0.1913, 0.5047, 0.2469], ["O", "4e", 0.3287, 0.6099, 0.0194], ["O", "4e", 0.4108, 0.2152, 0.1241]], "relaxed_in": "r²SCAN", "starting_structure": "a measured one from the Crystallography Open Database"}, "values": {"host_band_gap_eV": 5.96, "stable_charges": [2, 0], "further_charges_may_be_stable": true, "transition_levels": [{"charges": "+2/0", "above_valence_band_eV": 3.33, "below_conduction_band_eV": 2.63}], "formation_energy_with_fermi_level_at_valence_band_top_eV": {"+2": -3.25, "+1": 0.37, "0": 3.41}, "formation_energy_with_fermi_level_in_mid_gap_eV": 2.71, "growth_for_these_energies": {"chemical_potentials_from_elements_at_0_K_eV": {"Sr": -5.14}, "in_equilibrium_with": ["solid SrSeO₃ from the Materials Project", "solid Sr₃SeO₆ (structure by analogy)"]}, "opposite_growth": {"chemical_potentials_from_elements_at_0_K_eV": {"Sr": -6.99}, "in_equilibrium_with": ["solid SrSeO₃ from the Materials Project", "solid SrSe₂O₅ from the Materials Project"], "adds_to_formation_energy_eV": 1.84}, "capture_of_a_carrier": {"charge_before": 0, "captures": "hole", "zero_phonon_line_eV": 3.04, "relaxation_energy_eV": 1.74, "mean_phonon_energy_meV": 24, "huang_rhys_factor": 72.5, "classical_barrier_to_nonradiative_capture_eV": 0.24, "emission_peak_if_radiative_eV": 1.3, "emission_width_at_300_K_eV": 0.73}}, "ground_state": {"method": "r²SCAN", "program": "our DFT code", "energy_above_hull_meV_per_atom": 0, "magnetic_order": "none"}, "notes_on_the_results": {"notes": ["Aligned by the mean electrostatic potential, HSE06's valence-band top lies 0.84 eV below r²SCAN's, and its conduction-band bottom 0.48 eV above r²SCAN's, whose gap is 4.65 eV with the supercell's settings. Unless it is said below, a deep level stays put while those edges move, so its depth changes by that edge's shift.", "The level (+2/0) takes more than one electron at once (negative U), and there the charge +1 lies 0.29 eV higher.", "At a charge of +2, it has 7 O at 2.37 to 2.78 Å. At a charge of 0, it has 7 O at 2.36 to 2.61 Å and 1 Se at 2.87 Å, and one O atom has moved 1.0 Å off its site. At a charge of −1, with one unpaired electron and 92% of the atoms' spin on two O and one Se, it has 8 O at 2.42 to 2.63 Å and 1 Se at 2.90 Å, and one O atom has moved 1.0 Å off its site. At a charge of −2, it has 7 O at 2.26 to 2.72 Å, and 3 O atoms have moved 0.8 to 1.0 Å off their sites.", "By these energies the crystal can't form from O₂ at 1000 K and 1 bar (−1.10 eV for O), so the growth that needs the least of that gas is taken, whether or not it is the best. From its element at 0 K, whatever else that would form, it costs 5.15 eV less.", "At a charge of 0 the defect can capture a hole from the valence-band top, which frees 3.04 eV. The atoms then move, by 10.5 amu^½ Å in mass-weighted distance, and give 1.74 eV to phonons, so the emission peaks at 1.30 eV. Of that relaxation, 0.35 eV is the correction for the cell's size, mostly for the ions' polarisation beyond it. The motion and its forces are only those within the cell. By the forces that set off that motion, the phonons' mean energy is 24 meV, and so the Huang–Rhys factor is 73. That makes the band 0.48 eV wide at half its height in the cold, and 0.73 eV at 300 K. The two states' parabolas cross 0.24 eV up, which is the classical barrier to capture without light. Any error in HSE06's gap passes into these energies. This capture is at the level (+1/0), 3.04 eV above the valence-band top and 2.93 eV below the conduction-band bottom. That isn't among the levels above, since the state at a charge of +1 misses being stable by 0.29 eV where it comes nearest. In that state, with one unpaired electron and 91% of the atoms' spin on two O and one Se, it has 8 O at 2.42 to 2.83 Å. Stiff modes rule the phonons' mean energy, so the Huang–Rhys factor is a lower bound. The hole is taken from its band's edge, though by this method it first traps itself in this crystal, by 1.01 eV, which would lower the zero-phonon line by as much. In our tests in GaN, this method's emission peaks were 0.15 to 0.9 eV too low.", "At a charge of −1 or −2 the defect has more electrons than its kind usually holds. The extra electrons may be trapped on the host's atoms beside it, and no run shows whether they would be lower if trapped far away.", "At a charge of −1, but for the move of the conduction-band bottom to HSE06's, electrons are bound hardly more deeply than in the perfect crystal, if at all, and may lie on the host. So that charge isn't counted. Whether a charge more negative than 0 is stable isn't known, since that turns on an energy that this method can't give.", "These numbers aren't settled, and are only for information. With the Fermi level at the valence-band top, the formation energy came out at 7.80 eV at a charge of −1 and 12.81 eV at −2. Counted from the valence-band top, the runs put the level (0/−1) at 4.39 eV and the level (−1/−2) at 5.01 eV.", "With the Fermi level less than 1.63 eV above the valence-band top its energy is below zero, so it would form until it had pushed the Fermi level back."], "on_the_method": {"known_error": "This sort of defect wasn't checked systematically, but donors' levels deeper than 0.1 eV were 0.4 eV from measured ones on average, and anion vacancies' 0.6 eV; formation energies were 0.5 eV off for Schottky and Frenkel pairs, nearly all in halides, and a like calculation of neutral oxygen vacancies was 0.8 eV off."}}, "run_times": {"this_property": ["Our DFT code, r²SCAN single point (24 atoms, 36 k-points): 11 s on 4 vCPUs (AMD EPYC).", "Our DFT code, HSE06 single point with band energies (24 atoms, 20 k-points, bands at 1 k-point): 1.7 min on 16 vCPUs (Intel Xeon).", "Our DFT code, r²SCAN single point with band energies (24 atoms, 60 k-points, bands at 4 k-points): 24 s on 4 vCPUs (Intel Xeon Platinum 8488C).", "Our DFT code, r²SCAN DFPT Γ-point phonons, permittivity and Born charges with their ground state (24 atoms, 36 k-points, further k-points of its own for the field's response): 53 s on 16 vCPUs (AMD EPYC).", "pydefect, finite-size charge corrections, 15 runs: 2 to 5 s each on 4 vCPUs (AMD EPYC), summing to 60 s.", "Its runs, timed or not, include those on the perfect crystal, and any on an element, but not those behind its hull of competing phases."]}}